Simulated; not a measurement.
{"formula": "Lu2Zr2O7", "space_group": "C2/m", "property": "phonon spectrum", "method": {"name": "harmonic phonons by finite displacements in r²SCAN", "program": "The DFT code for the forces and phonopy 4.13 for the interpolation, with our own scripts for the force constants and sums", "known_error": "In our tests of r²SCAN on insulators without moments, the highest optical frequency at Γ, without any longitudinal shift, was typically 1.3% from the measured one (91 crystals) and the entropy at 298 K 1.2% (62), with nine in ten within about 6 and 4%, but one soft polar mode was 30% too low."}, "notes": ["The force constants are from frozen waves at 6 distinct wavevectors, on a superlattice that is at least 11 Å across.", "The LO–TO splitting is from Born charges and ε∞ found by perturbation theory with r²SCAN.", "The optical frequencies at Γ are without the shift of the longitudinal modes.", "The sums over the modes are given whether or not the crystal survives to each temperature, and leave out anharmonicity and thermal expansion.", "An instability between the calculated wavevectors could be missed, as could a weak one to a uniform strain.", "The Debye temperature is that of a Debye spectrum with the same mean frequency, and can lie far from the usual one, which rests on the sound waves.", "Wavevectors q are in the reciprocal axes of the conventional cell. After ≡ comes the shortest equivalent one.", "The remaining notes are on the crystal's structure and ground state.", "The gap in r²SCAN is typically 20 to 30% too narrow, by our tests."], "caution": "Some of these results are doubtful; see the notes after them.", "structure": {"cell": {"a": 6.856, "b": 9.274, "c": 5.538, "beta": 100}, "sites": [["Lu", "4g", 0, 0.3102, 0], ["Zr", "4i", 0.2572, 0, 0.3993], ["O", "2c", 0, 0, 0.5], ["O", "4i", 0.4422, 0, 0.7356], ["O", "8j", 0.2323, 0.1775, 0.1991]], "relaxed_in": "r²SCAN", "starting_structure": "a calculated one from the Alexandria database"}, "values": {"has_imaginary_modes": false, "highest_frequency_cm-1": 934, "optical_frequencies_at_gamma_cm-1": [64, 100, 109, 114, 138, 138, 142, 196, 215, 219, 221, 248, 278, 290, 324, 331, 332, 337, 344, 367, 404, 451, 488, 504, 587, 622, 622, 667, 764, 855], "highest_longitudinal_frequency_at_gamma_cm-1": 934, "frequencies_at_zone_boundary_cm-1": {"q = (0, 0, 1/2)": [35, 47, 77, 93, 105, 111, 116, 128, 152, 175, 184, 207, 221, 230, 248, 256, 298, 314, 315, 327, 339, 348, 424, 427, 433, 459, 553, 601, 632, 661, 730, 773, 861], "q = (1/2, 1/2, 0)": [36, 73, 84, 88, 110, 118, 119, 130, 144, 161, 180, 210, 226, 237, 259, 261, 276, 291, 332, 337, 361, 369, 407, 407, 436, 491, 551, 581, 633, 650, 723, 747, 913], "q = (1, 0, 1/2) ≡ (0, 1, 1/2)": [53, 65, 86, 102, 106, 110, 123, 127, 134, 143, 143, 207, 214, 241, 247, 267, 298, 320, 332, 342, 368, 380, 425, 434, 444, 459, 535, 557, 589, 660, 738, 760, 862], "q = (1/2, 1/2, 1/2)": [59, 80, 81, 102, 109, 118, 120, 123, 145, 155, 185, 210, 219, 232, 257, 264, 285, 300, 321, 335, 364, 386, 422, 426, 440, 459, 530, 562, 609, 700, 704, 750, 893], "q = (1, 0, 0) ≡ (0, 1, 0)": [71, 77, 90, 91, 104, 113, 127, 152, 153, 153, 163, 203, 215, 228, 239, 276, 279, 306, 309, 322, 386, 395, 398, 408, 449, 453, 524, 587, 626, 667, 754, 756, 864]}, "dispersion_cm-1": {"(ζ, 0, 0)": {"ζ = 0": [0, 0, 0, 64, 101, 109, 114, 138, 138, 142, 196, 216, 219, 221, 253, 278, 290, 324, 332, 337, 344, 360, 404, 444, 451, 488, 578, 587, 622, 648, 667, 764, 928], "ζ = 1/2*": [71, 72, 77, 90, 96, 106, 114, 131, 137, 168, 186, 218, 227, 234, 247, 274, 280, 287, 325, 345, 349, 375, 407, 426, 452, 474, 543, 597, 612, 655, 715, 752, 917], "ζ = 1": [71, 77, 90, 91, 104, 113, 127, 152, 153, 153, 163, 203, 215, 228, 239, 276, 279, 306, 309, 322, 386, 395, 398, 408, 449, 453, 524, 587, 626, 667, 754, 756, 864]}, "(0, ζ, 0)": {"ζ = 0": [0, 0, 0, 64, 100, 114, 121, 138, 138, 142, 200, 215, 219, 222, 248, 278, 290, 331, 332, 337, 344, 348, 367, 404, 451, 504, 532, 587, 622, 667, 764, 767, 855], "ζ = 1/2*": [36, 41, 68, 87, 111, 117, 131, 135, 136, 154, 179, 205, 218, 236, 246, 265, 287, 315, 324, 325, 358, 377, 381, 408, 446, 497, 512, 606, 611, 667, 759, 762, 860], "ζ = 1": [71, 77, 90, 91, 104, 113, 127, 152, 153, 153, 163, 203, 215, 228, 239, 276, 279, 306, 309, 322, 386, 395, 398, 408, 449, 453, 524, 587, 626, 667, 754, 756, 864]}, "(0, 0, ζ)": {"ζ = 0": [0, 0, 0, 64, 109, 113, 114, 138, 140, 142, 196, 216, 219, 221, 274, 278, 290, 324, 332, 334, 337, 344, 372, 404, 451, 488, 577, 587, 622, 667, 746, 764, 858], "ζ = 1/4*": [17, 44, 59, 71, 105, 109, 124, 126, 143, 163, 194, 212, 222, 229, 243, 274, 295, 322, 322, 331, 339, 342, 396, 413, 444, 478, 562, 598, 626, 664, 737, 770, 860], "ζ = 1/2": [35, 47, 77, 93, 105, 111, 116, 128, 152, 175, 184, 207, 221, 230, 248, 256, 298, 314, 315, 327, 339, 348, 424, 427, 433, 459, 553, 601, 632, 661, 730, 773, 861]}}, "density_of_states": {"bin_width_cm-1": 50, "percent_of_modes": [2, 11, 16, 5, 11, 8, 9, 6, 8, 3, 3, 4, 3, 3, 3, 3, 0, 2, 1]}, "mean_frequency_cm-1": 331, "mean_frequency_by_element_cm-1": {"Lu": 134, "Zr": 251, "O": 410}, "debye_temperature_of_the_mean_frequency_K": 634, "widest_gap_cm-1": 82, "branch_groups": [{"branches": 32, "range_cm-1": [0, 773], "kinetic_energy_percent": {"O": 63, "Lu": 19, "Zr": 19}}, {"branches": 1, "range_cm-1": [855, 934], "kinetic_energy_percent": {"O": 96}}], "zero_point_energy_meV_per_atom": 61.5, "vibrational_free_energy_meV_per_atom": {"50 K": 61, "100 K": 59, "200 K": 47, "298 K": 28, "600 K": -69, "1000 K": -254}, "vibrational_entropy_J_per_K_mol_atoms": {"50 K": 2.1, "100 K": 6.7, "200 K": 15.6, "298 K": 22.7, "600 K": 37.9, "1000 K": 50.1}, "isochoric_heat_capacity_J_per_K_mol_atoms": {"50 K": 4.2, "100 K": 9.4, "200 K": 16.2, "298 K": 19.6, "600 K": 23.2, "1000 K": 24.3}, "isochoric_specific_heat_at_298_K_J_per_g_K": 0.335, "mean_on_site_force_constant_N_per_m": {"Lu": 244, "Zr": 474, "O": 203}, "rms_displacement_along_one_axis_at_298_K_Å": null, "rms_displacement_along_one_axis_at_0_K_Å": null, "rms_displacement_by_axis_at_298_K_Å": null}, "ground_state": {"method": "r²SCAN", "program": "dft", "energy_above_hull_meV_per_atom": 133, "magnetic_order": "none"}, "notes_on_the_results": {"notes": ["No mode is imaginary at the wavevectors that were calculated. Between them the interpolation dips to 9i cm⁻¹ in a few modes, which is probably its own error.", "The zone's boundary is listed only where a wave doubles the cell. The softest mode there has 58% of its kinetic energy on Lu, 23% on Zr and 19% on O, and moves the atoms mostly along b. O moves furthest.", "The displacements are unsettled and may be far off, and the sums at 50 to 200 K are less sure than the rest, since they rest on the longest waves, which the interpolation makes too soft.", "The dispersion's lines are in the reciprocal axes of the conventional cell, and run from Γ up to the wave that doubles the primitive cell. A point with * is interpolated, which is least sure for the lowest branches, and can make a real mode imaginary. At ζ = 0 the longitudinal modes have their shift for that direction. Here the interpolation may well make the lowest modes too soft.", "The remaining notes are on the crystal's structure and ground state.", "Another structure of this formula, one built by analogy with a form of Gd₂Zr₂O₇, in space group Fd-3m, lies 26 meV per atom below the crystal."]}, "run_times": {"this_property": ["r²SCAN single point, 90 runs: from 15 s (11 atoms, 4×4×4 k-mesh) to 55 s (22 atoms, 32 k-points) on 4 vCPUs (AMD EPYC), summing to 54 min.", "r²SCAN DFPT permittivity and Born charges with their ground state (11 atoms, 60 k-points, further k-points of its own for the field's response): 13 s on 16 vCPUs (AMD EPYC).", "phonopy, phonon spectrum and thermal properties from given force constants (11 atoms): 4 s on 4 vCPUs (AMD EPYC).", "phonopy, phonon density of states from given force constants (11 atoms): 3 s on 4 vCPUs (AMD EPYC).", "phonopy, phonon dispersion from given force constants (11 atoms): 2 s on 4 vCPUs (AMD EPYC).", "Together these used 3.7 vCPU-hours."]}}